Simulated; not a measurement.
{"formula": "SrGa2As2O7", "space_group": "R32", "property": "point defect", "of": {"defect": "Ga on As's site"}, "method": {"name": "r²SCAN supercell at one k-point, searched from several starting structures in PBEsol, corrected for its size, and set against HSE06's band edges", "program": "VASP 6.6.1, with our DFT code for the band edges and the permittivity, and pydefect 0.10.1 for the correction"}, "notes": ["Charges from +2 to −2 were calculated, in a supercell of 48 atoms whose images lie 10.1 Å apart. There, at one mean-value k-point, away from Γ, VASP relaxed 13 defect structures with PBEsol, and then, with r²SCAN, the best at each charge that the defect held. A relaxation stops, often at its first step in the second functional, once it is predicted to gain under 4 meV more in the first or 8 meV in the second, and that gain is counted. One that runs out of steps may have up to 50 meV left. The size correction (after Kumagai and Oba) uses a static permittivity of 5.5 to 11.3 by axis.", "Only the nearest neighbours are listed, so longer bonds may be left out.", "The remaining notes are on the crystal's structure and ground state.", "The gap in r²SCAN is typically 20 to 30% too narrow, by our tests."], "caution": "Some of these results are doubtful; see the notes after them.", "structure": {"cell": {"a": 5.26, "c": 24.33}, "sites": [["Sr", "3a", 0, 0, 0], ["Ga", "6c", 0, 0, 0.4275], ["As", "6c", 0, 0, 0.231], ["O", "3b", 0, 0, 0.5], ["O", "18f", 0.0209, 0.4006, 0.9353]], "relaxed_in": "r²SCAN", "starting_structure": "a calculated one from the Open Quantum Materials Database"}, "values": {"stable_charges": null, "transition_levels": null, "formation_energy_with_fermi_level_at_valence_band_top_eV": null, "formation_energy_with_fermi_level_in_mid_gap_eV": null}, "ground_state": {"method": "r²SCAN", "program": "our DFT code", "energy_above_hull_meV_per_atom": 10, "magnetic_order": "none"}, "notes_on_the_results": {"notes": ["The perfect crystal gains by a distortion that a defect or a carrier set off in another calculation, so it is probably unstable at 0 K, and these numbers are for the undistorted form.", "The band edges are HSE06's, by our DFT code, 5.4 eV apart. Aligned by the mean electrostatic potential, HSE06's valence-band top lies 0.53 eV below r²SCAN's, and its conduction-band bottom 0.37 eV above r²SCAN's, whose gap is 4.48 eV with the supercell's settings. Unless it is said below, a deep level stays put while those edges move, so its depth changes by that edge's shift.", "The defect's levels aren't settled, since at a charge of +2 the whole cell rearranged. Started from the same rearrangement, the perfect supercell gains nothing that matters in PBEsol, so the rearrangement is the defect's own, and reaches too far for this cell.", "The study goes on without counting those runs of the defect, so none of the numbers below is settled. That leaves no calculated state at a charge of +2, though one there may be stable. It may lie far lower, so any formation energy below may be far too high, and any charge beyond those that were calculated is a guess. As the Fermi level rises through the gap, the defect's charge goes from 0 to −1, then −2. (0/−1) lies 3.54 eV above the valence-band top and 1.84 eV below the conduction-band bottom. (−1/−2) lies 4.01 eV above the valence-band top and 1.37 eV below the conduction-band bottom.", "At a charge of −2, it has 3 O at 1.98 Å, where As had 3 O at 1.79 Å, and lies 0.3 Å off the site. At a charge of −1, with one unpaired electron and 48% of the atoms' spin on one Ga, it has 3 O at 1.87 Å, where As had 3 O at 1.79 Å. At a charge of 0, it has 3 O at 1.78 Å, where As had 3 O at 1.79 Å, and lies 0.8 Å off the site.", "Formation energy, not settled: 1.63 eV with the Fermi level in mid-gap (1.63 eV at the valence-band top and −1.57 eV at the conduction-band bottom), under the conditions of growth that favour the defect most, with chemical potentials, counted from the elements at 0 K, of −2.01 eV for Ga and 0.00 eV for As, in equilibrium with elemental As, solid Ga₂O₃ from the Materials Project, solid SrAs₂O₄ (structure by analogy) and solid Sr₃(AsO₄)₂ from the Materials Project. Under the conditions that favour it least, it costs 0.04 eV more. Where the energy is below zero, the defect would form until it had moved the Fermi level. These energies put the crystal 10 meV per atom above its competing phases of other formulas, which is within the functional's error, so it is taken as level with them, which narrows the chemical potentials' range or fixes them.", "At a charge of −1 the defect can capture a hole from the valence-band top, which frees 3.54 eV. Its luminescence isn't settled, since its levels aren't, so these numbers are only for information. The atoms then move, by 10.5 amu^½ Å in mass-weighted distance, and give 1.85 eV to phonons, so the emission peaks at 1.69 eV. Of that relaxation, 0.47 eV is the correction for the cell's size, mostly for the ions' polarisation beyond it. The motion and its forces are only those within the cell. By the forces that set off that motion, the phonons' mean energy is 40 meV, and so the Huang–Rhys factor is 46. That makes the band 0.64 eV wide at half its height in the cold, and 0.79 eV at 300 K. The two states' parabolas cross 0.39 eV up, which is the classical barrier to capture without light. Any error in HSE06's gap passes into these energies.", "At a charge of +2 and 0 at least one starting structure didn't settle, or rearranged the whole cell, and is left out.", "These further numbers aren't settled. A state at a charge of +2 isn't counted, since the whole cell rearranged. If it is counted, then by r²SCAN's own states, at +2, +1, 0, −1 and −2, (+2/0) lies 1.07 eV above the valence-band top."], "on_the_method": {"known_error": "This sort of defect wasn't checked systematically, but donors' levels deeper than 0.1 eV were 0.4 eV from measured ones on average, and anion vacancies' 0.6 eV; formation energies were 0.5 eV off for Schottky and Frenkel pairs, nearly all in halides, and a like calculation of neutral oxygen vacancies was 0.8 eV off."}}, "run_times": {"this_property": ["Our DFT code, r²SCAN single point (12 atoms, 49 k-points): 8 s on 4 vCPUs (AMD EPYC).", "Our DFT code, HSE06 single point with band energies (12 atoms, 36 k-points, bands at 2 k-points): 37 s on 16 vCPUs (AMD EPYC).", "Our DFT code, r²SCAN single point with band energies (12 atoms, 108 k-points, bands at 4 k-points): 11 s on 4 vCPUs (AMD EPYC).", "Our DFT code, r²SCAN DFPT Γ-point phonons, permittivity and Born charges with their ground state (12 atoms, 49 k-points, further k-points of its own for the field's response): 16 s on 16 vCPUs (AMD EPYC).", "pydefect, finite-size charge corrections, 16 runs: 2 to 4 s each on 4 vCPUs (AMD EPYC), summing to 47 s.", "Its runs, timed or not, include those on the perfect crystal, and any on an element, but not those behind its hull of competing phases."]}}